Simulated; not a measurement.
{"formula": "HoMn2", "space_group": "P6_3/mmc", "property": "magnetic ground state among collinear orders", "method": {"name": "r²SCAN", "program": "our DFT code", "known_error": "On metals of V to Ni other than oxides and halides in our tests, it told rightly whether a magnet has a net moment or is an antiferromagnet in 82 of 96, made strong magnets' net moments 14% too large on average, and gave moments to 13 of 22 that have no magnetic order. Its competing phases and elements may have used any of our builds. Put on one zero, their energies agreed within 0.13 meV per atom in nine of ten, but about one magnetic run in fifty ended in another state."}, "notes": ["The moments are spins alone, and a site's is that within a sphere whose radius is about 0.4 of its atom's shortest bond.", "A label such as Mn1 counts that element's sites, in the structure's order.", "A real form can lie above another if it is made at high pressure or temperature. DFT can also misrank two forms, as r²SCAN puts rutile above anatase, and hcp Co above bcc.", "Ho is calculated as trivalent, with its 4f electrons held in the core, so their moment and levels are left out. Its PAW file is pslibrary's, regenerated with an added f projector that was set by agreement with VASP.", "Plain r²SCAN's moments in the antiferromagnetic metals that we tested were about right where the measured ones are large, but 1 to 2 μB too high where those are about 2 μB or less. Plain r²SCAN also gives moments, small or large, to many metals that have no magnetic order.", "r²SCAN's large moments on Mn made several metals' volumes over 5% too large in our tests."], "caution": "Some of these results are doubtful; see the notes after them.", "structure": {"cell": {"a": 5.498, "c": 9.02}, "sites": [["Ho", "4f", "1/3", "2/3", 0.0622], ["Mn", "2a", 0, 0, 0], ["Mn", "6h", 0.8325, 0.665, 0.25]], "relaxed_in": "r²SCAN", "starting_structure": "a calculated one from the Materials Project"}, "values": {"magnetic_order_without_4f_moments": "antiferromagnetic", "kind_of_order_is_decided_in_this_method": true, "net_moment_without_4f_moments_μB_per_formula_unit": 0.0, "site_moments_without_4f_moments_μB": {"Mn1": [3.82, -3.82], "Mn2": [3.84, -3.84]}, "list_of_orders": [{"order": "the ground state's order (spins opposed in 2/3 of the Mn2–Mn2 pairs at 2.72 Å, 2/3 of the Mn1–Mn2 pairs at 2.73 Å, 1/3 at 4.73 Å and 1/3 of the Mn2–Mn2 pairs at 4.73 Å)", "energy_meV_per_magnetic_atom": -283}, {"order": "spins opposed in 2/3 of the Mn2–Mn2 pairs at 2.72 Å, 2/3 of the Mn1–Mn2 pairs at 2.73 Å, 2/3 at 4.73 Å and 2/3 of the Mn2–Mn2 pairs at 4.73 Å", "energy_meV_per_magnetic_atom": -279}, {"order": "spins opposed in 2/3 of the Mn2–Mn2 pairs at 2.72 Å, 2/3 of the Mn1–Mn2 pairs at 2.73 Å, 1/3 at 4.73 Å and half of the Mn2–Mn2 pairs at 4.73 Å", "energy_meV_per_magnetic_atom": -266}, {"order": "parallel spins", "energy_meV_per_magnetic_atom": 0}]}, "measured": ["The measured ordered moment of its Ho atoms is 9.4 μB, by neutron diffraction, on a powder (Hardman et al., Journal of Applied Physics, 1982). The calculation holds the 4f electrons of Ho in the core, and so leaves out their moments. The order that was measured isn't listed here, so this moment says nothing for or against the calculated order."], "ground_state": {"method": "r²SCAN", "program": "our DFT code", "energy_above_hull_meV_per_atom": 11}, "notes_on_the_results": {"notes": ["By their coarse meshes of k-points, the list's energies can be several meV off.", "The crystal lies 11 meV per atom above another structure of this formula, a measured one (COD 1541173) in space group Fd-3m.", "Spins are opposed in 2/3 of the Mn2–Mn2 pairs at 2.73 Å and in 2/3 of the Mn1–Mn2 pairs at 2.76 Å.", "This is the lowest state found from 40 collinear starts. The list's distances and energies, per Mn, are from rougher runs with fewer k-points, on one structure close to the final one. With the two compared states relaxed and with the full k-points, this state lies 268 meV per Mn below parallel spins. The list leaves out further states, from −254 up.", "By our own fit to the orders' energies, the couplings compete. So a non-collinear order, which this search leaves out, is likely to be lower.", "In its magnetic order, a distortion strains the crystal by up to 0.5% and shifts atoms by up to 0.09 Å, which is averaged out in the structure that is given."]}}